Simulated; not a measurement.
{"defect": "Sn in place of Ga", "passivant": "H", "place": "6.3 Å into the amorphous InGa₃Zn₂O₈ from interface 1, amorphous InGa₃Zn₂O₈ under amorphous HfO₂", "stack": "amorphous HfO₂ on amorphous InGa₃Zn₂O₈", "series": ["H beside Sn on the Ga site of amorphous InGa₃Zn₂O₈ in a stack of amorphous HfO₂ on amorphous InGa₃Zn₂O₈, by its depth at interface 1, amorphous InGa₃Zn₂O₈ under amorphous HfO₂"], "model": "The clean cell has 260 atoms and is 11.0 × 11.0 Å in the plane. It repeats 14 Å of amorphous InGa₃Zn₂O₈ and 12 Å of amorphous HfO₂, with no vacuum. The periodic stack has 14 Å of amorphous InGa₃Zn₂O₈ and 12 Å of amorphous HfO₂, with two abrupt interfaces and no hydrogen. Both glasses were melted and quenched together, with walls to keep their cations from mixing, on the learned potential NEP89, and then annealed on the learned potential PET-MAD, while a restraint kept the layers from polarising along the normal. This one was chosen from 8 that r²SCAN relaxed, by their energies, gaps, built-in fields and odd coordinations. It was quenched as InGaZnO₄, and Ga then replaced half of the In, evenly in depth and on the sites with fewer neighbours. r²SCAN aged it by keeping whichever of 601 local disturbances lowered it, and relaxed its atoms and its period at a fixed area. The glass rearranged on that replacement, with atoms moving by up to 2.3 Å, so a site may have other neighbours than in the InGaZnO₄ stack. It is one model of many possible local structures.", "method": "Plane-wave PAW DFT in our DFT code, with waves that fade out about a cutoff of 510 eV and end at 561, the one k-point (¼, ¼, ¼) and 0.01 eV of Gaussian smearing. The meta-GGA r²SCAN and the screened hybrid HSE06 each relaxed all the atoms, at a fixed lattice. The learned potential PET-MAD, which knows no charge, relaxed 42 starts of the bare defect and 128 with the passivant, and proposed their forms. Rough neutral single points, and then the relaxed states' orbitals, suggested which charges could be stable with the Fermi level between about 0.0 and 3.1 eV on HSE06's scale below. No charge past ±4 was tried, nor past ±2 in a cell that differs from the clean one only by an O atom or an added H. r²SCAN relaxed the likeliest forms, and any that were built by rule, with the charge +1 or 0 when bare and +2 or 0 with the passivant. In each charge that the bare defect or the passivated one held, it also relaxed any new form among the lowest two that another learned potential found from those forms and 32 or more distortions. For the bare and the passivated defect that search had two rounds, whose starts and forms are counted together, repeats included. The second had more and other distortions, and handed up to twice as many forms to r²SCAN. HSE06 relaxed the lowest of them, and further starts. Each charge's lowest state was then solved again with a free spin and a search for lower electronic states. A charge counts only if it stays at the defect, and its periodic images are removed by this study's own solution of Komsa and Pasquarello's model for layered dielectrics. The single points are only of the charges that HSE06 holds. So small a cell can't show a shallow level. A layer's band edges are calculated apart, in the same functional on a k-mesh, and lined up by the potential at its inner atoms. They are the bulk material's, and lack a thin layer's confinement, though a monolayer's are those of the lone sheet. A crystal's have r²SCAN's shift from spin–orbit coupling, which nothing else has, and a glass's lie in the tails of its bands. No energy has vibrations or temperature.", "known_errors": "Against 10 measured activation energies of H₂'s reaction with dangling bonds and of the H's loss, with zero-point terms, HSE06 was 0.35 eV off on average (16% of their size). That missed our marks, but beat predicting no change between like cases. The others' mean misses were: HISS 0.36 eV (17%), r²SCAN 0.39 eV (18%). At the Si and Ge of a channel, its barriers counted from H₂ in the gas were on average 0.33 eV too low (21%), and its energies to free an H atom 0.48 eV too high (18%). Some of the measured barriers count from H₂ dissolved in the oxide, which could move that first error by 0.1 eV (6%) either way. Those are all in Si, SiGe, SiC or SiO₂, and no other material's, passivant's or step's energy was checked. r²SCAN's anharmonic X–H stretches were on average 2.6% from 12 measured ones, some of them on free surfaces. That failed our check, as it did no better between like cases than predicting no change. Against 10 measured levels of dangling bonds at Si and SiC under SiO₂, HSE06 was 0.58 eV off on average (28% of the gap). That failed our check, as it did no better between like cases than predicting no change. On Si its +1/0 levels were on average 0.31 eV too low (28%), and its 0/−1 levels 0.13 eV too high (12%). On SiC those of a C adatom over a second-layer C, which may not be the measured centre, were 2.01 eV too high (62%). Against 46 measured levels of main-group defects in bulk crystals, placed in the middle of such stacks' channels, HSE06 gave a value for 43, and was 0.13 eV off on average (7% of the gap). That missed our marks, but beat predicting no change between like cases. Against 24 measured levels of transition metals placed likewise, HSE06 was 0.18 eV off on average (13% of the gap). That passed our check. Against 9 measured levels in insulators, which are less surely assigned, HSE06 gave a value for 7, and was 0.54 eV off on average (8% of the insulator's calculated gap), mostly too low. That missed our marks, but beat predicting no change between like cases. Against 36 measured valence offsets at insulators, HSE06 was 0.73 eV off on average (36% of their size), mostly too low. That missed our marks, but beat predicting no change between like cases. HSE06's isotropic hyperfine couplings were a median of 22% from 9 measured ones. That missed our marks, but beat predicting no change between like cases. A 4×4 k-mesh moved r²SCAN's formation energies of seven defects by up to 0.03 eV (about 1%) in a stack on Si that is 12 Å wide, and a Si vacancy's by 0.18 eV (about 5%) in one of 11 Å. The search for forms had one round unless the method says two, and it can miss a lower one, above all in a glass. After one round, a harder search put some charge over 0.1 eV lower in r²SCAN in 18 of 70 random defects, by 0.55 eV on average (19% of those formation energies) and up to 1.3. After two, a third round did so in 8 of 50 others, by 0.47 eV on average (23% of those formation energies) and up to 1.0. A state with fewer than two unpaired electrons had our DFT code's light search for lower electronic states, and its standard one lowered none of 180 such states. In 139 defects, VASP's r²SCAN levels on the same structures differed by 0.02 eV on average (0.8% of the first layer's HSE06 gap). In 73 cases drawn at random, a wider search from another seed found a passivated form over 0.1 eV lower in r²SCAN for 21, by up to 3.44 eV (74% of its binding energy). In 69 cases, VASP's r²SCAN binding energy on the same structures differed by 0.03 eV on average (0.5%).", "notes": ["The lone interstitial: In HSE06's charge +1 it brings the new bonds Ga3–O78, Zn51–O95 and O101–H261.", "In HSE06 the valence band of amorphous HfO₂ reaches into the gap of amorphous InGa₃Zn₂O₈, to 0.37 eV, so a level or a Fermi level under that lies in that band.", "Bare: None of the other charges that were tried gave HSE06 a deep level in that range. This cell can't show a shallow level.", "With the passivant: Other charges were tried only in r²SCAN, which gave none that HSE06 took up. This cell can't show a shallow level.", "The interstitial H that some binding energies count from isn't at the named place in every charge. In HSE06 its charge +1 lies 6.8 Å into the amorphous InGa₃Zn₂O₈."], "conventions": "Edges, levels and orbitals count from each functional's own valence edge of amorphous InGa₃Zn₂O₈, where that layer comes nearest to the bare defect, though a lone interstitial inside that layer counts from the edge at its own place. A built-in field makes that edge vary with depth, which moves any energy that changes the charge. A binding energy is what it takes to remove the passivant, and a reaction energy is negative where passivation gives energy off. An energy at an edge or at mid-gap has the Fermi level there in amorphous InGa₃Zn₂O₈, and each defect in its lowest held charge. Atoms keep their numbers in the clean stack, added ones follow those, and z runs across the layers. Each near atom is at its periodic image nearest the defect, so a bond may cross the cell's edge. An IAO charge is an atom's charge in our DFT code's intrinsic atomic orbitals.", "band_edges_eV": {"HSE06": {"amorphous InGa₃Zn₂O₈": {"valence": 0.0, "conduction": 2.86}, "amorphous HfO₂": {"valence": 0.37, "conduction": 5.93}}, "HISS": {"amorphous InGa₃Zn₂O₈": {"valence": 0.0, "conduction": 3.81}, "amorphous HfO₂": {"valence": 0.4, "conduction": 6.76}}, "TASK": {"amorphous InGa₃Zn₂O₈": {"valence": 0.0, "conduction": 2.71}, "amorphous HfO₂": {"valence": 0.24, "conduction": 5.55}}, "r²SCAN": {"amorphous InGa₃Zn₂O₈": {"valence": 0.0, "conduction": 1.71}, "amorphous HfO₂": {"valence": 0.26, "conduction": 4.7}}}, "binding_energy_eV": {"against a free H atom": {"at the valence edge": {"HSE06": 5.51, "HISS": 6.05, "r²SCAN": 4.62}, "at mid-gap": {"HSE06": 4.08, "HISS": 4.15, "r²SCAN": 3.76}, "at the conduction edge": {"HSE06": 2.65, "HISS": 2.24, "r²SCAN": 2.91}}, "against interstitial H, as found at one place 4.9 Å into the amorphous InGa₃Zn₂O₈": {"at the valence edge, where HSE06 gives that the charge +1": {"HSE06": -0.31, "r²SCAN": -0.28}, "at mid-gap, where HSE06 gives that the charge +1": {"HSE06": -0.31, "r²SCAN": -0.28}, "at the conduction edge, where HSE06 gives that the charge +1": {"HSE06": -0.31, "r²SCAN": -0.28}}}, "reaction_energy_at_mid-gap_eV": {"exchanging atoms with H₂ molecules": {"HSE06": -1.82, "HISS": -1.89, "r²SCAN": -1.43}}, "effect on the gap of amorphous InGa₃Zn₂O₈": {"bare, it has the charge +1 across the gap, as a fixed charge or an ionised donor; with the passivant, it has the charge +2 across the gap, as a fixed charge or an ionised donor": ["HSE06", "HISS", "r²SCAN"]}, "lowest_held_charges_as_the_Fermi_level_rises_through_that_gap": {"bare": {"HSE06": ["+1"], "HISS": ["+1"], "TASK": ["+1"], "r²SCAN": ["+1"]}, "passivated": {"HSE06": ["+2"], "HISS": ["+2"], "r²SCAN": ["+2"]}}, "charge_transition_levels_eV": {"bare": "No deep level was found.", "passivated": "No deep level was found."}, "agreement_of_the_functionals": {"spread_of_the_binding_energy_at_mid-gap": "0.39 eV, or 10% of HSE06's binding energy", "all_give_the_reaction_with_the_elements_one_sign": true, "all_give_one_effect_on_the_gap": true}, "bare_at_mid-gap_in_HSE06": [{"charge": "+1", "net_spin_moment_mu_B": 0, "atoms": [{"atom": "Sn261", "bonds_angstrom": {"O253": 1.971, "O119": 2.035, "O235": 2.086, "O206": 2.109, "O211": 2.118, "O112": 2.132}, "iao_charge": 1.77}, {"atom": "Ga13", "bonds_angstrom": {"O102": 1.882, "O110": 1.89, "O107": 1.915, "O222": 1.954, "O231": 2.037}, "iao_charge": 1.03, "iao_charge_in_the_clean_stack": 1.02}, {"atom": "O206", "bonds_angstrom": {"Ga18": 1.816, "In24": 2.092, "Sn261": 2.109}, "bond_angles_degrees": [96.1, 98.7, 140.5], "iao_charge": -0.84, "iao_charge_in_the_clean_stack": -0.82}], "new_bonds_angstrom": {"O112–Sn261": 2.13, "O119–Sn261": 2.04, "O206–Sn261": 2.11, "O211–Sn261": 2.12, "O235–Sn261": 2.09, "O253–Sn261": 1.97}, "broken_bonds_angstrom": {"Ga13–O206": 3.17}, "largest_move_of_a_host_atom_angstrom": {"within 5 Å": 1.16, "beyond": 0.29}, "included_correction_for_periodic_images_eV": 0.02}], "passivated_in_HSE06": [{"charge": "+2", "net_spin_moment_mu_B": 0, "atoms": [{"atom": "Sn261", "bonds_angstrom": {"O253": 1.964, "O235": 2.014, "O112": 2.03, "O119": 2.063, "O206": 2.118, "O211": 2.318}, "iao_charge": 1.8}, {"atom": "H262", "bonds_angstrom": {"O211": 0.979}, "iao_charge": 0.38}, {"atom": "Ga3", "bonds_angstrom": {"O80": 1.854, "O95": 1.926, "O78": 1.969, "O105": 2.003, "O249": 2.024}, "iao_charge": 1.02, "iao_charge_in_the_clean_stack": 1.04}, {"atom": "O101", "bonds_angstrom": {"Ga22": 1.847, "Zn47": 1.966, "Zn45": 2.119, "Zn42": 2.224}, "bond_angles_degrees": [90.9, 92.7, 98.9, 103.5, 120.8, 142.7], "iao_charge": -1.12, "iao_charge_in_the_clean_stack": -0.92}, {"atom": "Ga13", "bonds_angstrom": {"O110": 1.879, "O107": 1.897, "O102": 1.917, "O222": 1.949, "O231": 2.003}, "iao_charge": 1.02, "iao_charge_in_the_clean_stack": 1.02}, {"atom": "O206", "bonds_angstrom": {"Ga18": 1.808, "In24": 2.104, "Sn261": 2.118}, "bond_angles_degrees": [96.8, 99.7, 137.2], "iao_charge": -0.84, "iao_charge_in_the_clean_stack": -0.82}, {"atom": "Ga14", "bonds_angstrom": {"O188": 1.861, "O185": 1.88, "O124": 1.929, "O236": 1.954, "O121": 2.131}, "iao_charge": 1.1, "iao_charge_in_the_clean_stack": 1.1}, {"atom": "O115", "bonds_angstrom": {"Ga4": 1.819, "Ga30": 1.855, "In34": 2.109}, "bond_angles_degrees": [114.0, 120.6, 124.5], "iao_charge": -0.8, "iao_charge_in_the_clean_stack": -0.78}], "new_bonds_angstrom": {"Ga3–O78": 1.97, "Ga14–O121": 2.13, "Ga36–O102": 2.23, "Zn42–O66": 2.19, "Zn42–O101": 2.22, "Zn47–O101": 1.97, "Zn47–O260": 2.2, "Zn51–O95": 2.2, "O112–Sn261": 2.03, "O119–Sn261": 2.06, "O206–Sn261": 2.12, "O211–Sn261": 2.32, "O211–H262": 0.98, "O235–Sn261": 2.01, "O253–Sn261": 1.96}, "broken_bonds_angstrom": {"Ga3–O101": 3.09, "Ga13–O206": 3.22, "Ga14–O115": 3.05, "Zn42–O112": 3.6, "Zn47–O122": 2.59, "Zn47–O211": 3.46}, "largest_move_of_a_host_atom_angstrom": {"within 5 Å": 1.49, "beyond": 0.41}, "included_correction_for_periodic_images_eV": 0.16, "near_atoms_angstrom": {"O211": [-0.64, 0.67, 0.72], "Sn261": [1.24, -0.51, 0.04], "H262": [-1.24, 0.51, -0.04], "O119": [-0.22, -1.95, 0.3], "O206": [0.5, -0.86, -1.92], "O253": [1.72, 1.17, -0.86], "Ga18": [-0.95, -1.81, -1.43], "O68": [-2.17, -0.44, -1.3], "O112": [1.99, -0.19, 1.9], "Ga29": [-0.67, 2.4, 1.48], "In24": [0.9, 1.01, -2.78], "O235": [2.71, -1.86, -0.22], "O77": [-1.1, 1.84, -2.61], "In26": [-1.81, -0.44, 2.84], "Zn47": [-3.68, -0.73, -0.16], "O185": [0.25, 3.75, 0.49], "Ga40": [-2.73, 0.83, -2.54], "In34": [-0.45, -3.61, 1.49], "O105": [-3.63, -0.67, 1.77], "O121": [-2.2, 3.45, 0.82], "O95": [-2.05, -2.58, 2.65], "O122": [-3.79, 1.64, -1.19], "Ga4": [2.36, -3.62, -0.56], "O222": [2.27, -1.14, -3.87], "O115": [1.19, -4.51, 0.51], "Ga14": [-1.06, 4.69, -0.49], "O231": [0.64, 0.69, -4.85], "Zn42": [4.64, -1.99, 0.25], "O101": [-4.4, -2.48, -0.68], "O188": [-1.83, -4.76, 0.2], "Ga30": [1.72, 4.77, 0.93], "O124": [-0.18, 4.71, -2.2], "O236": [-2.59, 4.24, -1.62], "Zn45": [-3.11, -4.1, -1.13], "Ga3": [-3.96, -2.55, 2.38], "Ga13": [0.76, -1.3, -5.09], "O102": [0.79, -3.17, -4.7], "O110": [-1.05, -1.21, -5.6], "Ga22": [-4.86, -2.24, -2.45], "O249": [5.18, -1.76, 2.29], "O80": [-4.36, -4.29, 1.89], "O78": [-4.49, -2.98, 4.22], "O107": [2.02, -1.12, -6.5]}}], "hydrogen's_vibrations_in_r²SCAN": {"charge": "+2", "stretches_with_only_that_bond's_atoms_moving_per_cm": [{"bond": "O211–H262", "length_angstrom": 0.987, "with_H": {"harmonic": 3307, "anharmonic_fundamental": 3006}, "with_D": {"harmonic": 2407, "anharmonic_fundamental": 2250}}], "harmonic_modes_of_its_H_with_all_other_atoms_held_per_cm": [859, 1068, 3205], "their_zero_point_energy_eV": {"H": 0.318, "D": 0.225}}, "higher_forms_with_the_passivant": {"charge +2": {"HSE06": [{"eV_higher": 0.16, "net_spin_moment_mu_B": 0, "new_bonds_angstrom": {"Ga3–O78": 1.97, "Ga14–O121": 2.13, "Ga36–O102": 2.24, "Zn42–O66": 2.19, "Zn42–O101": 2.16, "Zn47–O101": 1.97, "Zn47–O260": 2.2, "Zn51–O95": 2.29, "O112–Sn261": 1.96, "O119–Sn261": 2.0, "O211–Sn261": 2.27, "O211–H262": 0.99, "O235–Sn261": 2.0, "O253–Sn261": 1.93}, "broken_bonds_angstrom": {"Ga3–O101": 3.02, "Ga14–O115": 3.06, "Zn42–O112": 3.69, "Zn47–O122": 2.6, "Zn47–O211": 3.49}}], "r²SCAN": [{"eV_higher": 0.11, "net_spin_moment_mu_B": 0, "new_bonds_angstrom": {"Ga3–O78": 1.99, "Ga14–O121": 2.08, "Ga22–O245": 2.26, "Ga36–O102": 2.24, "Zn42–O66": 2.17, "Zn42–O101": 2.15, "Zn47–O101": 1.97, "Zn47–O260": 2.18, "O112–Sn261": 1.97, "O119–Sn261": 2.01, "O211–Sn261": 2.27, "O211–H262": 1.0, "O235–Sn261": 2.0, "O253–Sn261": 1.94}, "broken_bonds_angstrom": {"Ga3–O101": 2.95, "Ga14–O115": 3.08, "Zn42–O112": 3.72, "Zn47–O122": 2.57, "Zn47–O211": 3.51}}, {"eV_higher": 0.29, "net_spin_moment_mu_B": 0, "new_bonds_angstrom": {"O112–Sn261": 2.07, "O119–Sn261": 2.02, "O206–Sn261": 2.4, "O206–H262": 1.0, "O211–Sn261": 2.09, "O235–Sn261": 2.09, "O253–Sn261": 1.97}, "broken_bonds_angstrom": {"Ga13–O206": 3.01, "In32–O231": 2.55}}, {"eV_higher": 0.45, "net_spin_moment_mu_B": 0, "new_bonds_angstrom": {"Ga3–O78": 2.05, "Zn42–O101": 2.02, "Zn51–O95": 2.18, "O112–Sn261": 2.02, "O119–Sn261": 2.06, "O206–Sn261": 2.1, "O211–H262": 0.98, "O235–Sn261": 2.0, "O253–Sn261": 1.97}, "broken_bonds_angstrom": {"Ga3–O101": 2.97, "Ga13–O206": 3.21, "In26–O211": 3.23, "Zn42–O112": 3.74, "O67–Hf145": 3.04}}, {"eV_higher": 0.63, "net_spin_moment_mu_B": 0, "new_bonds_angstrom": {"Ga14–O121": 2.05, "Ga36–O102": 2.24, "O89–Hf174": 2.73, "O112–Sn261": 2.02, "O119–Sn261": 2.02, "O206–Sn261": 2.08, "O211–Sn261": 2.09, "O235–Sn261": 2.37, "O235–H262": 0.98, "O253–Sn261": 1.98}, "broken_bonds_angstrom": {"Ga13–O206": 3.13, "Ga14–O115": 3.16, "Ga20–O112": 2.94, "O109–Hf147": 2.9}}, {"eV_higher": 0.67, "net_spin_moment_mu_B": 0, "new_bonds_angstrom": {"O112–Sn261": 2.08, "O119–Sn261": 2.03, "O206–Sn261": 2.06, "O211–Sn261": 2.09, "O235–Sn261": 2.09, "O253–Sn261": 2.14, "O253–H262": 0.99}, "broken_bonds_angstrom": {"Ga13–O206": 3.34}}, {"eV_higher": 1.08, "net_spin_moment_mu_B": 0, "new_bonds_angstrom": {"Zn42–O101": 2.1, "O112–Sn261": 1.95, "O119–Sn261": 1.98, "O211–H262": 0.98, "O235–Sn261": 1.98, "O253–Sn261": 1.93}, "broken_bonds_angstrom": {"In26–O211": 3.28, "Zn42–O112": 3.73}}, {"eV_higher": 1.45, "net_spin_moment_mu_B": 0, "new_bonds_angstrom": {"Ga14–O121": 2.09, "Zn42–O66": 2.19, "O112–Sn261": 1.98, "O119–Sn261": 1.99, "O211–Sn261": 2.08, "O235–Sn261": 2.03, "O253–Sn261": 2.1, "O253–H262": 0.99}, "broken_bonds_angstrom": {"Ga14–O115": 3.0, "Zn42–O112": 3.21}}]}}, "run_times": ["r²SCAN relaxation in our DFT code, 56 runs (260 to 261 atoms): 157 to 1,101 s each on 16 vCPUs (AMD EPYC, Intel Xeon).", "search of the defect's forms with the learned potential PET-MAD, 6 runs (260 to 261 atoms): 259 to 1,217 s each on 16 vCPUs (AMD EPYC).", "r²SCAN single point with a search for lower states in our DFT code, 7 runs (260 to 261 atoms): 175 to 268 s each on 32 vCPUs (AMD EPYC, Intel Xeon).", "r²SCAN rough single points on the proposed forms in our DFT code, 13 runs (260 to 261 atoms): 80 to 450 s each on 16 vCPUs (AMD EPYC, Intel Xeon).", "relaxations with a learned potential, and not DFT, 11 runs (260 to 261 atoms): 6 to 19 s each on one shared H100.", "HSE06 relaxation in our DFT code, 4 runs (260 to 261 atoms): 327 to 2,322 s each on 32 vCPUs (AMD EPYC).", "HSE06 single point with a search for lower states in our DFT code (260 atoms): 1,134 s on 32 vCPUs (AMD EPYC).", "HSE06 relaxation in our DFT code, 6 runs (260 to 261 atoms): 21 to 84 s each on one H200.", "HSE06 single point with a search for lower states in our DFT code, 4 runs (260 to 261 atoms): 58 to 62 s each on one H200.", "HISS single point with a search for lower states in our DFT code, 2 runs (260 to 261 atoms): 79 to 97 s each on one H200.", "HISS single point with a search for lower states in our DFT code (260 atoms): 1,857 s on 32 vCPUs (Intel Xeon).", "TASK single point with a search for lower states in our DFT code, 2 runs (260 atoms): 179 to 219 s each on 32 vCPUs (AMD EPYC).", "r²SCAN displacements of hydrogen in our DFT code (261 atoms): 789 s on 16 vCPUs (AMD EPYC).", "HSE06 relaxation in our DFT code (261 atoms): 22 s on one H100.", "HSE06 single point with a search for lower states in our DFT code (261 atoms): 66 s on one H100."]}